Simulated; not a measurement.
{"material": "amorphous SiO₂/largely crystalline HfO₂ with an oxide layer of 50% B and 50% Ca", "family": "dipole layers between amorphous silica and largely crystalline hafnia", "design": {"dopant": "Ca", "codopant": "B", "share": 50}, "added_cations_1e14_per_cm2": {"B": 3.63, "Ca": 3.63}, "method": "Learned potentials made this structure. NEP89 quenched the two films, and PET-MAD relaxed them, and then, with every mass set to 25 u, melted the middle of the stack at 5000 K, held it at 3200 K for 4.5 ps, cooled it to 1400 K in 9 ps and then to 100 K, and relaxed it. r²SCAN at 500 eV (PAW, Γ point, dipole correction) then relaxed it for up to 12 steps, towards 0.12 eV/Å. Atoms tagged 0 stayed where the potentials put them, and those tagged 2 moved as one body. The undoped stacks' and crystalline oxides' values were calculated beforehand in the DFT code, with the same PAW files. A threshold shift is the vacuum step of a blank, which is the same stack with a layer of HfO₂, less this stack's.", "check_against_measurements": "This method missed its check: for six elements, differences between mean shifts were 0.32 V off, where 0.25 was allowed and predicting no change gives 0.44. That supports a large change's direction, and not its size. The other quantities are unchecked. No measured shift was compared for B. No measured shift was compared for Ca.", "limits": "There is no silicon channel, gate metal or fixed charge, and the layer was put at the interface by hand. The potentials have no explicit long-range electrostatics. PET-MAD's energies favour large dipoles more than r²SCAN's do, so it probably exaggerates differences between layers. The slab's free faces can set its gap. The melt's height is fixed by an assumed volume for each oxide, which the added thickness mostly repeats.", "note": "This is one small glass. Its step scatters from glass to glass by 0.6 to 1.2 V, depending on the layer, so only the mean of many is a prediction. A state's shares are as the DFT code divides it among the atoms, and another division would give other shares.", "zero_of_the_shifts": "The blank only adds HfO₂ to HfO₂, which should shift nothing, yet its vacuum step lies 0.26 ± 0.05 V from that of the stack with no layer, for an unknown cause. So the zero of these shifts is unsure by about that much, and those from the blank were mostly more negative than the measured ones.", "threshold_shift_of_all_cells_V": {"mean": -0.657, "standard_error": 0.076, "cells": 128, "mean_from_the_stack_with_no_layer": -0.392}, "r2SCAN": {"vacuum_step_hafnia_less_silica_eV": -0.924, "slab_gap_eV": 4.149, "highest_filled_state_shares": {"O": 0.94, "Si": 0.04, "Hf": 0.0, "Ca": 0.02, "B": 0.0}, "lowest_empty_state_shares": {"O": 0.39, "Si": 0.0, "Hf": 0.61, "Ca": 0.0, "B": 0.0}, "threshold_shift_V": -0.092, "largest_force_left_eV_per_angstrom": 0.942, "dopants": {"B": {"effective_coordination_number": 2.99, "oxygen_bond_angstrom": 1.371, "share_of_its_oxygens_on_Si": 0.36, "share_of_its_oxygens_on_Hf": 0.55}, "Ca": {"effective_coordination_number": 4.57, "oxygen_bond_angstrom": 2.365, "share_of_its_oxygens_on_Si": 0.67, "share_of_its_oxygens_on_Hf": 0.47}}, "Si_O_Si_bridges": 42, "oxygens_on_one_Si": 12, "O_O_bonds": 0}, "structure_from_the_learned_potentials": {"cell_angstrom": [10.5, 10.5, 29.0], "elements": "O Si O O O Si Si Si Si O O Si O O O O Si O O O O O O Si O Si O O O O O Si O O O O Si O O Si O O Si O Si Si O O O Si Si Si Si O Si Si O Si O O O Si Si O O O O O O O O O O Hf O O O Hf Hf Hf O O O Hf O O O O Hf Hf Hf Hf O Hf Hf O O O O O Hf Hf O O O Hf Hf Hf O O O O O O O Hf O O O O O O O Hf O O Hf Hf Hf O O Hf O O O O Hf O O O O O O Hf O O O O O Ca O Ca B O O O Ca B B B O Ca", "tags": "100111011111110000011000110101110111101010111000010100011101000001110001222211122121211111112122112221212221222211121112211212122111221122112212111111111111111111", "positions_angstrom": [[3.343, 9.972, 14.472], [4.524, 10.298, 6.03], [1.972, 4.996, 6.576], [3.512, 0.24, 9.869], [9.589, 4.843, 11.11], [4.329, 2.768, 12.576], [3.104, 3.962, 7.146], [8.692, 9.94, 13.814], [6.932, 7.48, 13.193], [1.12, 8.929, 10.154], [9.978, 9.294, 14.51], [4.463, 7.729, 11.199], [1.771, 0.121, 12.422], [7.055, 4.078, 11.013], [4.598, 0.019, 7.668], [3.506, 0.895, 5.367], [0.924, 6.164, 7.041], [7.426, 4.479, 6.423], [9.435, 8.549, 8.74], [0.343, 3.803, 13.052], [5.707, 7.273, 12.148], [1.912, 10.171, 6.972], [0.801, 6.593, 8.61], [9.848, 1.529, 6.374], [7.668, 0.364, 14.665], [8.762, 6.23, 11.208], [3.828, 8.836, 5.806], [7.671, 1.771, 11.73], [4.62, 3.964, 6.479], [1.637, 4.276, 10.684], [4.185, 1.145, 12.506], [0.176, 7.835, 9.524], [3.237, 8.404, 8.325], [5.857, 3.103, 13.061], [2.62, 5.321, 15.391], [3.656, 6.272, 10.751], [3.28, 10.296, 12.881], [7.57, 10.186, 7.623], [8.471, 3.671, 13.346], [2.565, 8.672, 6.85], [9.471, 0.161, 12.505], [9.697, 3.078, 6.781], [7.282, 3.21, 12.353], [5.038, 8.59, 9.932], [3.34, 3.861, 15.292], [2.15, 1.126, 6.25], [9.974, 0.565, 7.688], [9.91, 5.659, 6.657], [6.497, 2.114, 7.01], [3.209, 4.723, 10.289], [7.138, 0.727, 6.44], [9.072, 1.159, 11.306], [8.919, 4.444, 7.129], [8.658, 4.427, 8.748], [4.135, 9.626, 8.953], [7.298, 4.745, 9.582], [7.654, 8.926, 13.059], [0.279, 3.811, 11.439], [6.092, 4.233, 8.625], [3.574, 8.762, 12.141], [2.488, 2.455, 7.146], [8.942, 10.105, 8.506], [6.124, 3.7, 7.082], [1.508, 7.546, 6.367], [8.492, 1.073, 5.595], [7.618, 6.288, 10.039], [8.894, 0.294, 9.963], [9.944, 7.31, 10.936], [3.309, 4.565, 8.612], [6.03, 0.002, 5.494], [0.724, 1.404, 5.517], [4.038, 3.589, 11.154], [3.581, 2.674, 21.815], [5.331, 3.79, 22.096], [0.084, 5.2, 21.614], [5.325, 5.161, 23.565], [3.921, 1.521, 18.337], [7.226, 10.355, 19.408], [7.1, 5.284, 19.424], [7.084, 1.207, 23.206], [7.082, 10.45, 21.624], [9.056, 1.093, 19.311], [1.83, 10.411, 23.578], [5.308, 2.665, 17.482], [7.079, 7.924, 21.807], [1.416, 6.171, 18.908], [1.897, 9.103, 19.921], [0.755, 0.919, 17.523], [2.18, 7.881, 18.155], [3.528, 10.435, 19.461], [0.005, 4.975, 19.505], [1.93, 2.509, 18.112], [3.57, 5.201, 21.615], [8.574, 2.619, 18.15], [8.835, 3.789, 22.099], [8.828, 5.164, 23.566], [1.833, 1.171, 19.733], [5.326, 4.453, 19.998], [8.837, 10.411, 23.576], [5.332, 10.412, 23.579], [5.329, 9.042, 22.106], [3.435, 5.222, 19.51], [3.578, 10.45, 21.622], [8.263, 1.902, 16.35], [0.084, 2.674, 21.817], [3.575, 6.452, 23.2], [1.832, 3.791, 22.103], [0.229, 10.43, 19.285], [0.083, 10.452, 21.618], [0.078, 7.926, 21.81], [5.335, 2.354, 23.626], [1.824, 7.604, 23.63], [8.642, 3.912, 19.924], [6.745, 6.626, 17.925], [6.921, 4.005, 17.847], [3.583, 1.205, 23.206], [4.291, 6.936, 15.979], [8.969, 6.366, 19.324], [7.438, 9.327, 17.707], [1.834, 2.354, 23.633], [5.329, 7.602, 23.628], [3.835, 6.995, 18.852], [8.867, 9.131, 19.93], [7.076, 6.454, 23.195], [1.795, 3.894, 19.98], [7.074, 5.2, 21.61], [6.068, 5.86, 16.178], [8.83, 9.042, 22.102], [0.084, 1.203, 23.206], [10.485, 3.541, 18.061], [3.615, 3.962, 18.043], [8.805, 7.876, 17.959], [7.086, 2.675, 21.812], [8.825, 7.604, 23.627], [7.734, 5.074, 15.529], [3.284, 9.528, 17.652], [1.827, 9.042, 22.103], [3.577, 7.925, 21.816], [6.668, 1.67, 18.709], [2.584, 2.696, 16.123], [1.828, 5.162, 23.577], [8.833, 2.355, 23.633], [0.164, 8.804, 17.924], [0.078, 6.456, 23.2], [10.284, 2.272, 10.968], [4.937, 4.085, 15.84], [6.472, 7.28, 14.72], [2.009, 7.498, 16.16], [9.912, 5.103, 14.723], [0.664, 8.742, 12.47], [3.398, 3.415, 13.726], [1.531, 0.614, 10.213], [2.981, 6.585, 15.807], [5.364, 9.627, 19.93], [5.959, 1.251, 16.08], [9.235, 6.692, 16.407], [1.303, 9.986, 15.807], [7.296, 1.189, 15.712], [9.699, 4.191, 13.746], [8.953, 5.649, 15.571], [8.125, 6.455, 12.668], [4.922, 9.353, 15.944]]}, "structure_after_r2SCAN": {"cell_angstrom": [10.5, 10.5, 29.0], "elements": "O Si O O O Si Si Si Si O O Si O O O O Si O O O O O O Si O Si O O O O O Si O O O O Si O O Si O O Si O Si Si O O O Si Si Si Si O Si Si O Si O O O Si Si O O O O O O O O O O Hf O O O Hf Hf Hf O O O Hf O O O O Hf Hf Hf Hf O Hf Hf O O O O O Hf Hf O O O Hf Hf Hf O O O O O O O Hf O O O O O O O Hf O O Hf Hf Hf O O Hf O O O O Hf O O O O O O Hf O O O O O Ca O Ca B O O O Ca B B B O Ca", "tags": "100111011111110000011000110101110111101010111000010100011101000001110001222211122121211111112122112221212221222211121112211212122111221122112212111111111111111111", "positions_angstrom": [[3.52, 9.99, 14.244], [4.524, 10.298, 6.03], [1.972, 4.996, 6.576], [3.423, 0.204, 9.838], [9.606, 4.866, 11.109], [4.337, 2.594, 12.288], [3.104, 3.962, 7.146], [8.582, 10.041, 13.584], [6.966, 7.58, 13.035], [1.165, 8.881, 10.164], [9.929, 9.446, 14.21], [4.486, 7.681, 11.095], [1.747, 0.047, 12.457], [6.948, 4.447, 11.069], [4.598, 0.019, 7.668], [3.506, 0.895, 5.367], [0.924, 6.164, 7.041], [7.426, 4.479, 6.423], [9.435, 8.549, 8.74], [0.322, 3.613, 12.964], [5.73, 7.266, 12.032], [1.912, 10.171, 6.972], [0.801, 6.593, 8.61], [9.848, 1.529, 6.374], [7.341, 0.156, 14.459], [8.781, 6.262, 11.164], [3.828, 8.836, 5.806], [7.545, 2.041, 10.988], [4.62, 3.964, 6.479], [1.681, 4.335, 10.708], [4.238, 0.987, 12.168], [0.181, 7.837, 9.522], [3.237, 8.404, 8.325], [5.835, 2.91, 12.846], [2.347, 5.105, 14.825], [3.712, 6.229, 10.689], [3.326, 10.21, 12.672], [7.57, 10.186, 7.623], [8.456, 3.356, 13.096], [2.565, 8.672, 6.85], [9.193, 0.683, 12.55], [9.697, 3.078, 6.781], [7.203, 3.218, 12.094], [5.079, 8.604, 9.878], [3.084, 3.668, 14.858], [2.15, 1.126, 6.25], [9.974, 0.565, 7.688], [9.91, 5.659, 6.657], [6.497, 2.114, 7.01], [3.24, 4.699, 10.243], [7.138, 0.727, 6.44], [9.001, 1.35, 11.119], [8.919, 4.444, 7.129], [8.658, 4.427, 8.748], [4.135, 9.626, 8.953], [7.289, 4.85, 9.541], [7.714, 8.981, 12.682], [0.297, 3.816, 11.357], [6.092, 4.233, 8.625], [3.511, 8.67, 11.98], [2.488, 2.455, 7.146], [8.942, 10.105, 8.506], [6.124, 3.7, 7.082], [1.508, 7.546, 6.367], [8.492, 1.073, 5.595], [7.723, 6.396, 9.91], [9.028, 0.218, 9.987], [9.996, 7.306, 10.94], [3.309, 4.565, 8.612], [6.03, 0.002, 5.494], [0.724, 1.404, 5.517], [4.101, 3.485, 10.921], [3.222, 2.615, 21.217], [4.972, 3.732, 21.499], [-0.275, 5.142, 21.017], [4.965, 5.103, 22.968], [3.599, 1.559, 17.943], [6.872, 10.377, 18.868], [6.77, 5.268, 18.874], [6.725, 1.149, 22.608], [6.722, 10.392, 21.026], [8.732, 1.048, 18.77], [1.471, 10.353, 22.98], [5.003, 2.69, 17.104], [6.719, 7.866, 21.209], [1.089, 6.272, 18.467], [1.545, 9.064, 19.325], [0.382, 0.948, 17.003], [1.774, 7.893, 17.38], [3.163, 10.37, 18.89], [-0.337, 5.033, 18.923], [1.581, 2.496, 17.682], [3.21, 5.143, 21.017], [8.326, 2.602, 17.634], [8.475, 3.731, 21.501], [8.468, 5.106, 22.968], [1.465, 1.136, 19.216], [4.957, 4.375, 19.316], [8.477, 10.353, 22.978], [4.972, 10.354, 22.981], [4.969, 8.984, 21.508], [3.052, 5.274, 18.884], [3.219, 10.391, 21.024], [7.971, 1.961, 15.825], [-0.276, 2.616, 21.219], [3.215, 6.394, 22.602], [1.472, 3.733, 21.505], [-0.11, 10.367, 18.7], [-0.276, 10.394, 21.02], [-0.282, 7.868, 21.212], [4.976, 2.296, 23.028], [1.464, 7.546, 23.032], [8.316, 3.902, 19.352], [6.356, 6.668, 17.446], [6.659, 4.083, 17.23], [3.223, 1.146, 22.608], [4.101, 6.7, 15.196], [8.598, 6.372, 18.802], [7.019, 9.353, 17.161], [1.475, 2.296, 23.035], [4.97, 7.544, 23.03], [3.46, 6.977, 18.07], [8.468, 9.09, 19.341], [6.717, 6.396, 22.597], [1.437, 3.893, 19.4], [6.715, 5.142, 21.013], [5.831, 5.767, 15.708], [8.47, 8.984, 21.504], [-0.276, 1.145, 22.608], [10.173, 3.575, 17.516], [3.136, 3.987, 17.431], [8.4, 7.88, 17.433], [6.726, 2.617, 21.214], [8.465, 7.546, 23.029], [7.399, 5.07, 14.806], [2.878, 9.56, 17.059], [1.468, 8.984, 21.505], [3.218, 7.867, 21.218], [6.399, 1.756, 18.274], [2.264, 2.457, 15.602], [1.469, 5.104, 22.979], [8.473, 2.296, 23.035], [-0.23, 8.712, 17.398], [-0.282, 6.398, 22.602], [10.304, 2.34, 10.747], [4.646, 3.95, 15.412], [6.455, 7.503, 14.562], [1.824, 7.316, 15.453], [9.703, 4.747, 14.65], [0.806, 8.511, 12.555], [3.251, 3.154, 13.327], [1.421, 0.541, 10.202], [2.777, 6.373, 15.156], [5.009, 9.586, 19.329], [5.669, 1.26, 15.746], [8.857, 6.513, 16.022], [1.448, 10.808, 15.05], [6.985, 1.158, 15.342], [9.621, 3.9, 13.605], [8.632, 5.478, 15.165], [8.143, 6.496, 12.616], [5.027, 9.23, 15.67]]}, "run_times": ["melt and quench of 2 cells with the learned potential PET-MAD, 64 runs (162 atoms): 2,116 to 6,489 s each on 4 vCPUs (AMD EPYC, Intel Xeon).", "r²SCAN relaxation, 128 runs (162 atoms): 113 to 1,052 s each on 16 vCPUs (AMD EPYC, Intel Xeon).", "HSE06 single point, 4 runs (162 atoms): 430 to 796 s each on 16 vCPUs (AMD EPYC, Intel Xeon)."]}